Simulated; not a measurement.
{"formula": "C8H7NO2S", "space_group": "P2_1/c", "property": "spin–orbit splittings at the band edges", "method": {"name": "r²SCAN with spin–orbit coupling", "program": "dft", "known_error": "In our tests on 11 semiconductors with no atom heavier than tellurium, r²SCAN's split-off energies were typically 5% under the measured ones (in Carrier and Wei, arXiv:cond-mat/0403409), while its gaps are usually too narrow, and its spin splittings have had only one test against measurement (Sakano et al., arXiv:1205.3005)."}, "notes": ["The bands, and so the gap, were made self-consistent with spin–orbit coupling, with no atom moved.", "The crystal has an inversion, which with time reversal keeps every level twofold, so no band's spins are split.", "Coordinates of k are in the reciprocal axes of the conventional cell.", "The remaining notes are on the crystal's structure and ground state.", "In a crystal of molecules, the gap in r²SCAN+rVV10 was typically 35 to 45% narrower than by G₀W₀ in our tests."], "values": {"r²SCAN_gap_without_the_coupling_eV": 3.67, "r²SCAN_gap_with_the_coupling_eV": 3.67, "valence_top_at": "zone-boundary point k = (0.5, 0, 0)", "conduction_bottom_at": "zone-boundary point k = (0.5, 0, 0)", "valence_spin_splitting_meV": 0, "valence_spin_splitting_coefficient_α_eV_Å": 0, "conduction_spin_splitting_meV": 0, "conduction_spin_splitting_coefficient_α_eV_Å": 0}, "structure": {"cell": {"a": 6.315, "b": 15.277, "c": 8.261, "beta": 93.64}, "sites": [["C", "4e", 0.0151, 0.1492, 0.4032], ["C", "4e", 0.0481, 0.1951, 0.9037], ["C", "4e", 0.1307, 0.2229, 0.3682], ["C", "4e", 0.1448, 0.6857, 0.5242], ["C", "4e", 0.179, 0.6561, 0.0251], ["C", "4e", 0.2563, 0.7394, 0.989], ["C", "4e", 0.2999, 0.5759, 0.9855], ["C", "4e", 0.3377, 0.0837, 0.0448], ["H", "4e", 0.0746, 0.0851, 0.373], ["H", "4e", 0.204, 0.6212, 0.4963], ["H", "4e", 0.2808, 0.2176, 0.3125], ["H", "4e", 0.2535, 0.5205, 0.0583], ["H", "4e", 0.2715, 0.5593, 0.8572], ["H", "4e", 0.4058, 0.7449, 0.9318], ["H", "4e", 0.4698, 0.5861, 0.0065], ["O", "4e", 0.0598, 0.0283, 0.8307], ["O", "4e", 0.3527, 0.1258, 0.7492], ["N", "4e", 0.4397, 0.0739, 0.1646], ["S", "4e", 0.1934, 0.1033, 0.8579]], "relaxed_in": "r²SCAN+rVV10", "starting_structure": "a measured one from the Crystallography Open Database"}, "ground_state": {"method": "r²SCAN+rVV10", "program": "dft", "energy_above_hull_meV_per_atom": 331, "magnetic_order": "none"}, "notes_on_the_results": {"notes": ["Without the coupling, neither edge is a threefold level that lies clear of the other bands, so no split-off energy is given.", "The remaining notes are on the crystal's structure and ground state.", "Its volume ends 6% smaller than in the measured structure from which it began. The calculation leaves out thermal and zero-point expansion."]}, "run_times": {"this_property": ["r²SCAN single point, 2 runs (76 atoms): 16 s (12 k-points) and 34 s (48 k-points) on 16 vCPUs (Intel Xeon).", "r²SCAN single point with band energies, 3 runs (76 atoms, 12 k-points): from 36 s (bands at 20 k-points) to 61 s (bands at 17 k-points) on 16 vCPUs (Intel Xeon), summing to 2.3 min.", "r²SCAN+SOC single point with band energies (76 atoms, 12 k-points, with a search for the band edges over many further k-points): 24 s on 16 vCPUs (Intel Xeon).", "Together these used 57 vCPU-minutes."]}}